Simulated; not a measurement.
{"formula": "Y6C2TeSe3", "space_group": "C2/m", "property": "Bader charges", "method": {"name": "r²SCAN, with Bader's analysis of the density", "program": "our DFT code", "known_error": "In our tests on over 100 crystals, our DFT code's and VASP's mean charges of an element differed by 0.01 e in the median, and by about 0.3 e at most, in perchlorates, where our DFT code's match a calculation with all the electrons."}, "notes": ["Sites are numbered by element in the order of the structure's list, and are given only where an element's atoms differ by 0.05 e or more.", "A Bader charge is not an oxidation state: in a salt it's usually smaller, and in an alloy it also counts how the atoms share the space.", "Our own script averages the atoms' charges, and gives any maximum of the density on a bond between two like atoms of a non-metal or metalloid to those atoms.", "Electrons between the atoms, as in an electride, count as an atom's unless the density has a maximum there.", "The values leave out spin–orbit coupling."], "structure": {"cell": {"a": 17.454, "b": 3.897, "c": 8.156, "beta": 103.17}, "sites": [["Y", "4i", 0.1775, 0, 0.1374], ["Y", "4i", 0.1792, 0, 0.5624], ["Y", "4i", 0.4714, 0, 0.7187], ["C", "4i", 0.328, 0, 0.6594], ["Te", "2a", 0, 0, 0], ["Se", "2c", 0, 0, 0.5], ["Se", "4i", 0.3404, 0, 0.165]], "relaxed_in": "r²SCAN", "starting_structure": "a calculated one from the Alexandria database"}, "values": {"mean_charges_e": {"Y": 1.77, "C": -2.39, "Te": -1.4, "Se": -1.48}, "charges_of_unlike_sites_e": {"Y1": 1.81, "Y2": 1.78, "Y3": 1.72, "Se1": -1.53, "Se2": -1.45}, "mean_basin_volumes_Å3": {"Y": 15.5, "C": 22.8, "Te": 35.4, "Se": 32.0}}, "ground_state": {"method": "r²SCAN", "program": "our DFT code", "energy_above_hull_meV_per_atom": 44, "magnetic_order": "none"}, "run_times": {"this_property": ["Our DFT code, r²SCAN single point with Bader charges (12 atoms, 405 k-points): 19 s on 16 vCPUs (AMD EPYC)."]}}